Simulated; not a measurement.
{"formula": "Li(H2SeO3)(HSeO3)", "space_group": "Pc", "property": "an insulator's optical gap, which is its quasiparticle gap less the exciton's binding", "method": {"name": "G₀W₀ with the Bethe–Salpeter equation, starting from the crystal as relaxed in r²SCAN", "program": "dft", "as_run": ["Optical gap by G₀W₀ and the Bethe–Salpeter equation, in the DFT code, from r²SCAN's states on its structure from r²SCAN. Spin–orbit coupling, phonons and the ions' screening are left out."], "by_quantity": ["optical gap: G₀W₀ and the Bethe–Salpeter equation, for the lowest exciton, which may be dark or indirect"], "in_general": "The lowest singlet exciton's binding energy is taken off G₀W₀'s gap from r²SCAN, which copper can make 1 eV too low. Spin–orbit coupling, phonons and the ions' screening are left out. The result missed 45 measured optical gaps above 3 eV by 0.4 eV on average, against HSE06's 0.8. It was 0.3 eV too high in d⁰ and f⁰ oxides under 5 eV, probably partly because our basis is incomplete, and averaged 0.3 too low above 5 eV. The DFT code calculates the quasiparticle levels and solves the equation. Our own scripts extrapolate both in k-points and basis, subtract the binding from the gap, and use the Wannier–Mott formula for an exciton that is too wide.", "caveats": ["No parameter was fitted to measurement, but r²SCAN is G₀W₀'s usual start here because it came nearest to measured gaps in tests, which may have included this crystal."]}, "notes": ["Optical gap by G₀W₀ and the Bethe–Salpeter equation, in the DFT code, from r²SCAN's states on its structure from r²SCAN. Spin–orbit coupling, phonons and the ions' screening are left out."], "values": {"optical_gap_by_G₀W₀_and_the_Bethe–Salpeter_equation_in_eV": 5.83, "energy_of_the_lowest_direct_exciton_by_G₀W₀_and_the_Bethe–Salpeter_equation_in_eV": 5.89, "excess_of_the_least_direct_gap_over_the_band_gap_by_G₀W₀_before_the_exciton_in_eV": 0.06, "binding_energy_of_the_exciton_that_the_optical_gap_counts_in_eV": 1.46, "band_gap_by_G₀W₀_before_the_exciton_in_eV": 7.29, "is_found_to_have_a_dark_or_weak_lowest_exciton_with_no_bright_line_within_0.4_eV_(counted_as_no_if_its_brightness_isn't_calculated)": false}, "structure": {"cell": {"a": 5.46, "b": 7.935, "c": 7.137, "beta": 122.91}, "sites": [["Li", "2a", 0, 0.2395, 0], ["H", "2a", 0.0072, 0.392, 0.6063], ["H", "2a", 0.4996, 0.2269, 0.5605], ["H", "2a", 0.9039, 0.1485, 0.3317], ["Se", "2a", 0.33, 0.1008, 0.7752], ["Se", "2a", 0.6149, 0.3935, 0.2282], ["O", "2a", 0.0764, 0.0247, 0.5226], ["O", "2a", 0.171, 0.2724, 0.8038], ["O", "2a", 0.4164, 0.2904, 0.3009], ["O", "2a", 0.5792, 0.2045, 0.7204], ["O", "2a", 0.8094, 0.2291, 0.1973], ["O", "2a", 0.9015, 0.4801, 0.4811]], "relaxed_in": "r²SCAN", "starting_structure": "a measured one, of the deuterated compound, from the Crystallography Open Database"}, "notes_on_the_results": {"notes": ["Band gap by G₀W₀: 7.29 eV, indirect, from the zone-boundary point k = (0.5, 0, 0) to the zone-boundary point k = (0.5, 0.5, 0). The least direct gap is 7.35 eV, at the zone-boundary point k = (0.5, 0, 0). Here k is in the reciprocal axes of the conventional cell.", "On r²SCAN's bands, all moved by one shift, the equation binds the lowest singlet exciton by 1.60 eV below the least direct gap, with an electronic permittivity of 2.75 in the random-phase approximation, after numerical corrections to the 1.45 and 1.45 eV that meshes of 45 and 72 k-points give. On G₀W₀'s own levels, by a run on a coarse mesh, that becomes 1.46 eV.", "The lowest singlet is bright.", "Optical gap: 5.83 eV, with a numerical error of about 0.12 eV. The binding energy is taken off the band gap, which lies a little under the least direct one."], "on_the_method": {"uncertainty_of_the_calculation": {"optical gap": "0.12 eV"}}}, "run_times": {"this_calculation": ["G₀W₀@r²SCAN quasiparticle energies with their ground state, 4 runs (24 atoms): from 13 s (4 k-points, 663 bands, 100 eV screening cutoff) to 66 s (4 k-points, 1,323 bands, 165 eV screening cutoff) on 4 vCPUs (AMD EPYC), summing to 2.5 min.", "G₀W₀@r²SCAN quasiparticle energies with their ground state, 2 runs (24 atoms): 71 s (24 k-points, 663 bands, 100 eV screening cutoff) and 2.2 min (4 k-points, 2,545 bands, 260 eV screening cutoff) on 16 vCPUs (Intel Xeon).", "r²SCAN single point with band energies (24 atoms, 40 k-points, bands at 13 k-points): 11 s on 4 vCPUs (AMD EPYC).", "r²SCAN single point with band energies, 3 runs (24 atoms, 144 k-points): from 9 s (bands at 1 k-point) to 17 s (bands at 20 k-points) on 16 vCPUs (AMD EPYC), summing to 42 s.", "r²SCAN DFPT permittivity and Born charges with their ground state (24 atoms, 48 k-points): 2.3 min on 16 vCPUs (Intel Xeon).", "BSE@r²SCAN singlet and triplet excitons with their ground state and RPA screening, 5 runs (24 atoms): from 37 s (24 k-points, 15 valence and 10 conduction bands, 208 empty bands in the screening, 50 eV screening cutoff) to 6.5 min (24 k-points, 32 valence and 29 conduction bands, 680 empty bands in the screening, 110 eV screening cutoff) on 16 vCPUs, summing to 13 min.", "BSE@G₀W₀@r²SCAN singlet exciton with its quasiparticle energies and ground state (24 atoms, 45 k-points, 15 valence and 10 conduction bands, 589 empty bands in the screening, 100 eV screening cutoff): 25 min on 16 vCPUs (AMD EPYC).", "Together these used 12 vCPU-hours."]}}